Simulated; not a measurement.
{"formula": "ScHf4Ti", "space_group": "C2", "property": "relaxed structure and formation energy", "method": {"name": "r²SCAN", "program": "dft", "known_error": "On alloys and other crystals with few anions or none in our tests, it missed measured formation enthalpies by 0.05 eV per atom and volumes by 1.5% on average. Its competing phases and elements may have used any of our builds. Put on one zero, their energies agreed within 0.13 meV per atom in nine of ten, but about one magnetic run in fifty ended in another state."}, "notes": ["A learned potential took the relaxation's first steps, and DFT finished it. No distortion of lower symmetry was looked for, except any that an order of spins or orbitals brings, so the crystal may be unstable against one.", "The values with spin–orbit coupling rest on a further run, with no atom moved. All the others leave it out.", "The hull is built from a list of measured and predicted phases of these elements, in the same method. Most of those were relaxed by a learned potential and then loosely by DFT, which in a few left the potential's cell as it was.", "In our tests the cohesive energies of 22 transition metals missed by 0.4 eV per atom on average, and a compound carries its elements' errors in proportion.", "The states at the Fermi level are averaged over about 0.1 eV.", "A label such as Hf1 counts that element's sites, in the structure's order.", "The formation energy is relative to hcp Sc (ferromagnetic in r²SCAN, unlike the real metal; the moments lower that metal by about 40 meV per Sc atom), hcp Hf and ω-Ti (lower in r²SCAN than its usual form).", "Our list of phases has no other structure of this formula, so none was compared."], "values": {"formation_energy_eV_per_atom": 0.024, "energy_above_hull_meV_per_atom": 33, "cohesive_energy_eV_per_atom": 5.67, "band_gap_eV": 0.0, "states_at_fermi_level_per_eV_per_atom": 0.64, "unenhanced_sommerfeld_coefficient_mJ_per_K2_per_mol_of_atoms": 1.52, "density_g_per_cm3": 10.28, "volume_Å3_per_atom": 21.71, "magnetic_order": "none", "formation_energy_with_spin_orbit_eV_per_atom": 0.022, "band_gap_with_spin_orbit_eV": 0.0, "states_at_fermi_level_with_spin_orbit_per_eV_per_atom": 0.64, "dimensions_of_bonding": 3, "is_polar": true, "nearest_neighbours_Å": {"Hf–Ti": 3.06, "Hf–Hf": 3.07, "Sc–Ti": 3.1}, "neighbours": {"Sc": "2 Ti at 3.10 Å and 10 Hf at 3.10 to 3.23 Å [anticuboctahedron]", "Hf1": "7 Hf at 3.07 to 3.22 Å, 3 Ti (1 at 3.07 and 2 at 3.23 Å) and 2 Sc at 3.10 and 3.11 Å [anticuboctahedron]", "Hf2": "2 Ti at 3.06 and 3.08 Å, 7 Hf at 3.07 to 3.24 Å and 3 Sc (2 at 3.15 and 1 at 3.23 Å) [anticuboctahedron]", "Ti": "10 Hf at 3.06 to 3.23 Å and 2 Sc at 3.10 Å [anticuboctahedron]"}, "lowest_mixture_of_other_formulas": [{"formula": "ScHf5", "space_group": "P-62m", "share_of_atoms": 0.7, "formation_energy_eV_per_atom": -0.006, "structure_is_from": "the Materials Project"}, {"formula": "HfTi2", "space_group": "P6/mmm", "share_of_atoms": 0.25, "formation_energy_eV_per_atom": -0.017, "structure_is_from": "OQMD"}, {"formula": "Sc", "share_of_atoms": 0.05}], "energy_above_that_mixture_meV_per_atom": 33}, "structure": {"cell": {"a": 9.546, "b": 5.495, "c": 5.901, "beta": 122.68}, "sites": [["Sc", "2a", 0, 0, 0], ["Hf", "4c", 0.1609, 0.6547, 0.4971], ["Hf", "4c", 0.1729, 0.4909, 0.009], ["Ti", "2b", 0, 0.1716, 0.5]], "relaxed_in": "r²SCAN", "before_relaxation": {"source": "a calculated one from the Alexandria database", "space_group": "C2", "cell": {"a": 9.543, "b": 5.489, "c": 5.906, "beta": 122.71}, "sites": [["Sc", "2a", 0, 0, 0], ["Hf", "4c", 0.1617, 0.6557, 0.4976], ["Hf", "4c", 0.172, 0.4916, 0.0071], ["Ti", "2b", 0, 0.1705, 0.5]]}}, "notes_on_the_results": {"notes": ["No lower state came from starting with parallel or opposed spins."]}, "run_times": {"relaxation_and_ground_state": ["The learned potential PET-MAD, first guess at the structure, which DFT may not use (6 atoms): 9 s on 4 vCPUs (AMD EPYC).", "r²SCAN single point, 8 runs (6 atoms): from 18 s (280 k-points, light settings) to 43 s (288 k-points, spin-polarised, light settings) on 4 vCPUs (AMD EPYC), summing to 4.1 min.", "r²SCAN single point, 4 runs (12 atoms, spin-polarised, light settings): from 23 s to 44 s (both of those: 144 k-points) on 16 vCPUs (AMD EPYC), summing to 1.9 min.", "r²SCAN relaxation (6 atoms, 294 k-points, 5 steps): 13 s on 16 vCPUs (AMD EPYC).", "r²SCAN single point with band energies (6 atoms, 7×7×7 k-mesh, bands at 453 k-points): 20 s on 16 vCPUs (AMD EPYC).", "r²SCAN single point with density of states (6 atoms, 144 k-points, 1,152-point k-mesh for the density of states): 14 s on 16 vCPUs (AMD EPYC).", "r²SCAN+SOC single point with density of states (6 atoms, 144 k-points, 1,152-point k-mesh for the density of states): 45 s on 16 vCPUs (AMD EPYC).", "Together these used 73 vCPU-minutes."]}}